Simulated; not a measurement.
{"formula": "RbK2DyV2O8", "space_group": "P-3m1", "property": "relaxed structure and formation energy", "method": {"name": "r²SCAN", "program": "our DFT code", "known_error": "On compounds of trivalent lanthanides with 4f in the core in our tests, it missed measured volumes by 1.5% and five formation enthalpies by 0.1 eV per atom on average. Its competing phases and elements may have used any of our builds. Put on one zero, their energies agreed within 0.13 meV per atom in nine of ten, but about one magnetic run in fifty ended in another state."}, "notes": ["A learned potential took the relaxation's first steps, and DFT finished it. No distortion of lower symmetry was looked for, except any that an order of spins or orbitals brings, so the crystal may be unstable against one.", "The hull is built from a list of measured and predicted phases of these elements, in the same method. Most of those were relaxed by a learned potential and then loosely by DFT, which in a few left the potential's cell as it was.", "A label such as O1 counts that element's sites, in the structure's order.", "Our list of phases has no other structure of this formula, so none was compared.", "Dy is calculated as trivalent, with its 4f electrons held in the core, so their moment and levels are left out. Its PAW file is pslibrary's, regenerated with an added f projector that was set by agreement with VASP.", "Holding 4f in the core leaves false steps in formation energy from one lanthanide to the next. In our tests against measurement, and relative to La₂O₃, the sesquioxides in plain r²SCAN are bound too weakly by 0.4 eV for each Pr, 0.25 for Nd and 0.1 for Sm, and too strongly by up to 0.1 for Tb to Er and 0.2 for Tm. Gd's and Lu's, with 4f in the valence, are 0.15 and 0.2 too weak on that scale. The steps are smaller in alloys. The energy above the hull mostly cancels these steps. A frozen 4f shell overstates the lanthanides' contraction. In our r²SCAN tests against measured cells, insulators' volumes were typically 2% too large with Pr or Nd and 1 to 2% too small with Dy to Tm, against 0.5% too large with Y, La or Lu.", "The gap in r²SCAN is usually too narrow, but the 4f levels that are left out, above all Pr's and Tb's, can really lie inside a wide gap, and make the real one narrower still."], "structure": {"cell": {"a": 5.937, "c": 7.625}, "sites": [["Rb", "1a", 0, 0, 0], ["K", "2d", "1/3", "2/3", 0.3113], ["Dy", "1b", 0, 0, 0.5], ["V", "2d", "1/3", "2/3", 0.7551], ["O", "2d", "1/3", "2/3", 0.9712], ["O", "6i", 0.1756, 0.8244, 0.6748]], "relaxed_in": "r²SCAN", "before_relaxation": {"source": "a calculated one from the Materials Project", "space_group": "P-3m1", "cell": {"a": 6.025, "c": 7.852}, "sites": [["Rb", "1a", 0, 0, 0], ["K", "2d", "1/3", "2/3", 0.298], ["Dy", "1b", 0, 0, 0.5], ["V", "2d", "1/3", "2/3", 0.7473], ["O", "2d", "1/3", "2/3", 0.9614], ["O", "6i", 0.1742, 0.8258, 0.6708]]}}, "values": {"formation_energy_eV_per_atom": -2.815, "energy_above_hull_meV_per_atom": 0, "band_gap_eV": 3.8, "gap_is_direct": false, "least_direct_gap_eV": 3.91, "density_g_per_cm3": 3.97, "volume_Å3_per_atom": 16.63, "magnetic_order_without_4f_moments": "none", "dimensions_of_bonding": 3, "is_polar": false, "nearest_neighbours_Å": {"V–O": 1.65, "Dy–O": 2.24, "K–O": 2.59, "Rb–O": 3.07}, "neighbours": {"Rb": "12 O (6 at 3.07 and 6 at 3.43 Å)", "K": "10 O (1 at 2.59, 6 at 2.97 and 3 at 3.21 Å)", "Dy": "6 O at 2.24 Å [DyO₆ octahedron]", "V": "4 O (1 at 1.65 and 3 at 1.73 Å) [VO₄ tetrahedron]", "O1": "1 V at 1.65 Å, 1 K at 2.59 Å and 3 Rb at 3.43 Å", "O2": "1 V at 1.73 Å, 1 Dy at 2.24 Å, 3 K (2 at 2.97 and 1 at 3.21 Å) and 1 Rb at 3.07 Å"}, "shortest_distances_of_other_pairs_Å": {"K–V": 3.38, "K–Dy": 3.72, "Rb–Dy": 3.81, "Rb–V": 3.9, "Dy–V": 3.94}, "lowest_mixture_of_other_formulas": [{"formula": "K3DyV2O8", "space_group": "P2_1/m", "share_of_atoms": 0.667, "formation_energy_eV_per_atom": -2.812, "structure_is_by_analogy": true}, {"formula": "Rb3DyV2O8", "space_group": "P-3m1", "share_of_atoms": 0.333, "formation_energy_eV_per_atom": -2.802, "structure_is_by_analogy": true}], "energy_above_that_mixture_meV_per_atom": -6}, "notes_on_the_results": {"notes": ["Through its 6 O, Dy shares corners with 6 V. Through its 4 O, V shares corners with 3 Dy. That count leaves out Rb and K.", "The formation energy is relative to bcc Rb, bcc K, hcp Dy (taken without spin, though weak 5d moments would lower that metal by about 20 meV per atom in r²SCAN with 4f frozen), bcc V and O₂ molecules.", "No moments survive from a start with parallel spins.", "The band gap is indirect, from M to Γ. The least direct gap lies at a point near k = (0.06, 0, 0.11). Here k is in the reciprocal axes of the conventional cell."]}, "run_times": {"relaxation_and_ground_state": ["The learned potential PET-OMat, first guess at the structure, which DFT may not use (14 atoms): 7 s on 4 vCPUs (Intel Xeon).", "Our DFT code, r²SCAN single point, 2 runs (14 atoms): 14 s (36 k-points, spin-polarised) and 20 s (240 k-points) on 4 vCPUs (Intel Xeon).", "Our DFT code, r²SCAN relaxation (14 atoms, 36 k-points, 6 steps): 15 s on 4 vCPUs (Intel Xeon).", "Our DFT code, r²SCAN single point with band energies, 2 runs (14 atoms, 48 k-points): 12 s (bands at 38 k-points) and 13 s (bands at 25 k-points) on 4 vCPUs (Intel Xeon).", "Together these used 5.4 vCPU-minutes."]}}